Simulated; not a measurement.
{"formula": "Co2In2O7", "space_group": "I4_1/amd", "property": "orbital make-up of the electronic states", "method": {"name": "r²SCAN+U (U = 2.3 eV on Co), with Löwdin's projections of the states", "program": "our DFT code", "known_error": "In our tests on eleven compounds of Cr to Ni, VASP's U, which acts on other orbitals than our DFT code's, gave the d states 1 to 9 points more of the valence edge, in one made the lowest empty state another band's, and moved the d states' centre up by up to 0.4 eV and the anion's p down by up to 0.6 in the five where those were compared, while another choice of orbitals often changes a share by 10 to 60% of itself."}, "notes": ["Our DFT code projects the states on free atoms' orbitals, made orthogonal by Löwdin's method, and our own script averages over energy, so counts and shares are approximate.", "A shell's centre is the mean energy of the middle 80% of its filled states, over all its element's atoms, and its marks are the means around their 10% and 90% points. Its count includes its share of the bonds, so a formally empty shell has one too.", "What a shell has below the lowest energy that is counted, as in the 2s bands of N, O and F, is left out, so its count can be short.", "Energies are from the valence-band top, and states are counted down to −12 eV, or −17 for In 5s. A shell may have gaps between its marks, so its centre is a mean and needn't be a level. Weight in a distant band can pull a mark far out, and the centre too.", "The U lowers the filled states of the shell that it acts on and raises the empty ones, so these figures depend on its size.", "The shares of the highest filled and the lowest empty state are means over any states that are degenerate with them. Those within 0.3 eV can differ, since a flatter band nearby can outweigh that state.", "The rest of the states lies in shells that aren't named, such as most elements' outer s, or in no orbital, as between the atoms. Most metals' empty p shells aren't projected on, so their neighbours' counts and shares take in part of that weight.", "These states are calculated without spin–orbit coupling, which would split In 5p.", "The remaining notes are on the crystal's structure and ground state.", "In our tests on oxides, the gap in r²SCAN with a U missed measured ones by 0.5 eV on average, and was about as often too wide as too narrow.", "r²SCAN+U can choose the wrong magnetic order, or give one to a crystal that really has none.", "With a U, an order of the d orbitals can distort a crystal far more than it really does."], "caution": "The crystal's structure or ground state is in some doubt; see the notes after the results.", "values": {"filled_shells": {"Co 3d": {"electrons_per_atom": 6.9, "centre_eV": -3.5, "lower_mark_eV": -6.0, "upper_mark_eV": -1.0}, "In 5s": {"electrons_per_atom": 0.5, "centre_eV": -5.38, "lower_mark_eV": -6.6, "upper_mark_eV": -2.5}, "In 5p": {"electrons_per_atom": 0.7, "centre_eV": -3.76, "lower_mark_eV": -5.9, "upper_mark_eV": -1.2}, "O 2p": {"electrons_per_atom": 4.9, "centre_eV": -3.0, "lower_mark_eV": -5.9, "upper_mark_eV": -0.7}}, "shares_within_0.3_eV_of_the_valence_band_top_percent": {"O 2p": 86, "Co 3d": 12, "the rest": 1}, "shares_within_0.3_eV_of_the_conduction_band_bottom_percent": {"Co 3d": 76, "O 2p": 21, "In 5s": 1, "In 5p": 1, "the rest": 2}, "shares_of_the_highest_filled_state_percent": {"O 2p": 76, "Co 3d": 22, "the rest": 1}, "shares_of_the_lowest_empty_state_percent": {"Co 3d": 80, "O 2p": 16, "In 5s": 1, "the rest": 3}}, "structure": {"origin_choice": 2, "cell": {"a": 6.836, "c": 9.549}, "sites": [["Co", "8c", 0, 0, 0], ["In", "8d", 0, 0, 0.5], ["O", "4b", 0, 0.25, 0.375], ["O", "8e", 0, 0.25, 0.0822], ["O", "16g", 0.2034, 0.4534, 0.875]], "relaxed_in": "r²SCAN+U (U = 2.3 eV on Co)", "starting_structure": "a calculated one from the Materials Project"}, "ground_state": {"method": "r²SCAN+U", "program": "our DFT code", "energy_above_hull_meV_per_atom": 73, "magnetic_order": "antiferromagnetic"}, "notes_on_the_results": {"notes": ["The remaining notes are on the crystal's structure and ground state.", "The crystal's relaxation began in space group Fd-3m with 22 atoms in the primitive cell, and didn't keep that symmetry.", "The electrons with a U may settle in several states, and this is the lowest that a search found in this cell."]}, "run_times": {"this_property": ["Our DFT code, r²SCAN+U single point with density of states (44 atoms, 75 k-points, 384-point k-mesh for the density of states, spin-polarised): 1.7 min on 16 vCPUs (AMD EPYC)."]}}